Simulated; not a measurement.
{"formula": "Pa2NpO6", "space_group": "P-3m1", "property": "magnetic ordering temperature, exchange couplings and magnons", "method": {"name": "r²SCAN linear response, with a classical Monte Carlo", "program": "The DFT code and UppASD 6.0.2", "known_error": "Our tests had too few crystals with such spins to give its error, but a weak ferromagnet's temperature can be over ten times too high."}, "notes": ["These values belong to the calculated collinear order, which may well not be the real one, and another order would have others.", "Because of the f moments of Np and Pa, none of the figures below is given as a value.", "The spins are turned slightly, with all the electrons free to relax, and the energy is mapped on E = −Σ J e·e over pairs of unit vectors, so a positive J favours parallel spins.", "The response is on a k-mesh of 720 points, with 102 empty bands and a smearing of 0.1 eV.", "The response leaves out the U with which the crystal was relaxed.", "The Curie–Weiss temperature is much rougher than an ordering temperature, and can have the wrong sign where couplings compete.", "The remaining notes are on the crystal's structure and ground state.", "Few compounds of Pa have been made, so a missing competing phase is likelier than usual.", "A partly filled 5f shell has several states in r²SCAN, and a calculation can end in one that is up to 0.1 eV per atom above the lowest, with another gap and another ranking of the magnetic orders.", "The ground state's moments on protactinium and neptunium are the spins alone, without the orbital moments that spin–orbit coupling brings. The real moments on protactinium and neptunium, and their order, may be quite different, or they may vanish.", "r²SCAN+U can choose the wrong magnetic order, or give one to a crystal that really has none."], "caution": "Some of these results are doubtful; see the notes after them.", "values": {"curie_temperature_K": null}, "structure": {"cell": {"a": 3.9, "c": 9.43}, "sites": [["Pa", "2d", "1/3", "2/3", 0.3328], ["Np", "1a", 0, 0, 0], ["O", "2c", 0, 0, 0.2667], ["O", "2d", "1/3", "2/3", 0.1004], ["O", "2d", "1/3", "2/3", 0.5811]], "relaxed_in": "r²SCAN+U (U = 1 eV on Np)", "starting_structure": "a calculated one from the Alexandria database"}, "ground_state": {"method": "r²SCAN+U", "program": "dft", "energy_above_hull_meV_per_atom": 0, "magnetic_order": "ferromagnetic"}, "notes_on_the_results": {"notes": ["An oxide or a halide without a gap is often a false metal, whose couplings can be far from the real crystal's.", "In this calculation it is a metal. Its spins are Pa 0.57 and Np 3.86 μB, with what they induce around them. Spin–orbit coupling is left out, and the functional describes the f moments of Np and Pa badly, so what follows may be far from the truth.", "The chief couplings in meV, each with the first atom's number of such neighbours: Pa–Np +6.7 (1 at 3.86 Å), +4.3 (2 at 3.86 Å), −1.0 (2 at 5.49 Å), −0.2 (1 at 5.49 Å); Pa–Pa +4.9 (2 at 3.87 Å), +1.4 (1 at 3.87 Å), +24.4 (2 at 3.90 Å), +4.1 (4 at 3.90 Å), −0.9 (6 at 6.75 Å), +0.2 (4 at 6.75 Å), −0.2 (2 at 6.75 Å); Np–Np −4.6 (2 at 3.90 Å), −1.6 (4 at 3.90 Å).", "All of one atom's couplings add up to: Pa +81.8, Np +5.35 meV. The model fades them out between 7 and 14 Å, and each sum is of the faded ones, though the chief couplings are given whole. Pairs that the crystal's symmetry relates have different couplings in this order, which no Heisenberg model on a rigid lattice would give. One cause may be that the order strains the cell, so that the pairs' lengths differ from those listed by up to 0.02 Å. The couplings are therefore averaged, and then add up to: Pa +81.8, Np +5.35 meV.", "Cooled in UppASD, the model ends in a spiral or canted state, 0.03 meV per spin below this order. That gain is only 0.1% of the cooled state's energy. In that state the Pa–Np pairs at 3.86 Å that are parallel in this order have a mean cosine of +0.90, and the Np–Np pairs at 3.90 Å that are parallel in this order have a mean cosine of +0.72. That is so near to this order that it counts as the same. That is for the averaged couplings. With those that were calculated, a small turn lowers this order's energy.", "In a classical Monte Carlo (UppASD) it orders at 186 K, against 285 K in mean field. Pairs with the small moments of Pa carry 94% of the couplings. Such moments change their size as they turn, which the model leaves out, so the temperatures are rough. The Curie–Weiss temperature is −23 K.", "Since this order isn't stable in the model, it has no magnons.", "The remaining notes are on the crystal's structure and ground state.", "A distortion to a lower symmetry strains the crystal by up to 0.5%, which is averaged out in the structure that is given.", "r²SCAN puts the filled 5f levels of protactinium too high and the empty ones too low, which can close a gap, and then makes its magnetic order unreliable. Such salts are usually insulators, so the real crystal may well have a gap.", "Spin–orbit coupling takes the ground state's density of states at the Fermi level from 0.31 to 0.45 per eV per atom."]}, "run_times": {"this_property": ["r²SCAN single point (9 atoms, 120 k-points, spin-polarised, light settings): 52 s on 4 vCPUs (Intel Xeon).", "r²SCAN single point with exchange couplings (9 atoms, 720 k-points, spin-polarised): 45 min on 16 vCPUs (Intel Xeon).", "UppASD, classical Heisenberg Monte Carlo temperature scan with the model's ground state (3 spins and 414 couplings per cell, supercells of some thousands of spins): 48 s on 16 vCPUs (AMD EPYC).", "Together these used 12 vCPU-hours."]}}